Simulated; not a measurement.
{"formula": "RbK2GdV2O8", "space_group": "P-3m1", "property": "magnetic ground state among collinear orders", "method": {"name": "r²SCAN", "program": "dft", "known_error": "On compounds whose moments are Gd's in our tests, it told rightly whether a magnet has a net moment or is an antiferromagnet in 74 of 88, and gave a net moment to 14 of the 68 antiferromagnets. Its competing phases and elements may have used one too. Put on one zero, their energies agreed within 0.13 meV per atom in nine of ten, but about one magnetic run in fifty ended in another state."}, "notes": ["The moments are spins alone, and a site's is that within a sphere whose radius is about 0.4 of its atom's shortest bond.", "In a wide-gap oxide of Ti, V, Nb, Ta, Mo or W, the gap in r²SCAN is typically 0 to 15% below the measured edge of absorption, by our tests."], "caution": "Some of these results are doubtful; see the notes after them.", "structure": {"cell": {"a": 5.979, "c": 7.655}, "sites": [["Rb", "1a", 0, 0, 0], ["K", "2d", "1/3", "2/3", 0.3111], ["Gd", "1b", 0, 0, 0.5], ["V", "2d", "1/3", "2/3", 0.7579], ["O", "2d", "1/3", "2/3", 0.9732], ["O", "6i", 0.1767, 0.8233, 0.6778]], "relaxed_in": "r²SCAN", "starting_structure": "a measured one from the Crystallography Open Database"}, "values": {"magnetic_order": "ferromagnetic", "kind_of_order_is_decided_in_this_method": false, "net_moment_μB_per_formula_unit": 7.0, "magnetisation_T": 0.34, "site_moments_μB": {"Gd": 6.85}, "list_of_orders": [{"order": "spins opposed in 2/3 of the Gd–Gd pairs at 5.98 Å and all at 7.65 Å", "energy_meV_per_magnetic_atom": -0.3}, {"order": "spins opposed in 2/3 of the Gd–Gd pairs at 5.98 Å and none at 7.65 Å", "energy_meV_per_magnetic_atom": -0.3}, {"order": "parallel spins", "energy_meV_per_magnetic_atom": 0}, {"order": "spins opposed in none of the Gd–Gd pairs at 5.98 Å and all at 7.65 Å", "energy_meV_per_magnetic_atom": 0.0}]}, "ground_state": {"method": "r²SCAN", "program": "dft", "energy_above_hull_meV_per_atom": 2}, "notes_on_the_results": {"notes": ["By their coarse meshes of k-points, the list's energies can be several meV off.", "The lowest orders that were compared lie within 1 meV per magnetic atom of each other, so in this method the crystal would order only below about 10 K, if at all, unless other pairs of spins couple more strongly.", "The magnetic order is undecided, since the lowest states are too close to rank with confidence. One of them has opposed spins and no net moment, and the values are for another.", "No state is clearly lower than this one, of those found from four collinear starts. The list's distances and energies, per Gd, are from rougher runs with fewer k-points, on the structure relaxed from parallel spins. With the full k-points, and relaxed only where that promised a gain, the best other state lies 0.3 meV per Gd lower. That is so slight that parallel spins are shown by convention. The gap depends on the order: in r²SCAN and on the same k-points, another state, with opposed spins and no net moment, has a gap that is 0.05 eV wider."]}}